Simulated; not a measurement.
{"formula": "Cu2GeS3", "space_group": "Imm2", "property": "point defect", "of": {"defect": "N on S's site", "site": ["S", "2b", 0, 0.5, 0.2591]}, "method": {"name": "r²SCAN supercell at one k-point, searched from several starting structures in PBEsol, corrected for its size, and set against HSE06's band edges", "program": "VASP 6.6.1, with our DFT code for the band edges and the permittivity, and pydefect 0.10.1 for the correction", "known_error": "Twenty-four acceptors' levels were 0.26 eV from measured ones on average, and mostly too deep; formation energies were 0.5 eV off for Schottky and Frenkel pairs, nearly all in halides, and a like calculation of neutral oxygen vacancies was 0.8 eV off; those tests had no host whose gap r²SCAN closes."}, "notes": ["N₂ is taken as no richer than at 1000 K and 1 bar, and all else is at 0 K.", "The remaining notes are on the crystal's structure and ground state.", "r²SCAN puts Cu's and Ag's filled d levels too high, so such a compound's gap is typically 0.6 to 1.1 eV too narrow, and can close."], "caution": "Some of these results are doubtful; see the notes after them.", "values": {"host_band_gap_eV": 0.65, "stable_charges": [0, -1], "transition_levels": [{"charges": "0/-1", "above_valence_band_eV": 0.04, "below_conduction_band_eV": 0.61, "kind": "shallow acceptor"}], "formation_energy_with_fermi_level_at_valence_band_top_eV": {"0": 2.48, "-1": 2.52}, "formation_energy_with_fermi_level_in_mid_gap_eV": 2.19, "growth_for_these_energies": {"favours_the_defect": "most", "chemical_potentials_from_elements_at_0_K_eV": {"N": -1.03, "S": -0.6}, "in_equilibrium_with": ["the phases into which the crystal would decompose, in its place", "elemental Ge", "N₂ gas at 1000 K and 1 bar", "solid GeS₂ from the Materials Project"]}}, "structure": {"cell": {"a": 3.748, "b": 11.105, "c": 5.277}, "sites": [["Cu", "4d", 0, 0.3334, 0], ["Ge", "2a", 0, 0, 0.0304], ["S", "2b", 0, 0.5, 0.2591], ["S", "4d", 0, 0.1678, 0.2562]], "relaxed_in": "r²SCAN", "starting_structure": "a calculated one from the Materials Project"}, "ground_state": {"method": "r²SCAN", "program": "our DFT code", "energy_above_hull_meV_per_atom": 11, "magnetic_order": "none"}, "notes_on_the_results": {"notes": ["Charges from +1 to −1 were calculated, in a supercell of 54 atoms whose images lie 11.1 Å apart. There, at one mean-value k-point, away from Γ, VASP relaxed nine defect structures with PBEsol, and then, with r²SCAN, the best at each charge that the defect held. A relaxation stops, often at its first step in the second functional, once it is predicted to gain under 4 meV more in the first or 8 meV in the second, and that gain is counted. One that runs out of steps may have up to 50 meV left. The size correction (after Kumagai and Oba) uses a static permittivity of 9.1 to 12.6 by axis, from our DFT code's perturbation theory with r²SCAN. That functional gives this crystal next to no gap, so the permittivity is a rough one, from a coarse k-mesh that avoids the points of high symmetry, and with the response to a field in HSE06. Of two sites it is on the one that is lowest at a charge of −1, by 0.39 eV in PBEsol. Its other charges were started only there, and on another site its levels may differ.", "Aligned by the mean electrostatic potential, HSE06's valence-band top lies 0.62 eV below r²SCAN's, and its conduction-band bottom 0.04 eV above r²SCAN's, whose bands overlap by 0.02 eV with the supercell's settings. Since its bands meet or nearly do, r²SCAN's edges needn't be the same states as HSE06's, so whatever rests on them is rough. Unless it is said below, a deep level stays put while those edges move, so its depth changes by that edge's shift.", "The level (0/−1) is shallow: no deeper state of its hole was found by a search that began in PBEsol, and a hydrogen-like model with a calculated band mass of 0.29 free-electron masses binds it by roughly 0.037 eV.", "At a charge of −1, it has 2 Ge at 1.92 Å and 2 Cu at 2.05 Å, where S had 2 Cu at 2.30 Å and 2 Ge at 2.36 Å.", "These energies put the crystal 11 meV per atom above its competing phases of other formulas, which is within the functional's error, so it is taken as level with them, which narrows the chemical potentials' range or fixes them.", "With so narrow a gap in r²SCAN the bands are far from parabolic, so the band mass is rough, and so is a shallow level's depth. Only the nearest neighbours are listed, so longer bonds may be left out.", "Another form of this crystal is 2 meV per atom lower, so this one may be unstable to a distortion that this supercell can't hold."]}, "run_times": {"this_property": ["Our DFT code, r²SCAN single point (6 atoms, 72 k-points): 6 s on 4 vCPUs (AMD EPYC).", "Our DFT code, HSE06 single point with band energies, 2 runs (6 atoms, 135 k-points): 45 s (bands at 2 k-points) and 61 s (bands at 4 k-points) on 16 vCPUs (AMD EPYC).", "Our DFT code, HSE06 single point (6 atoms, 135 k-points): 24 s on 16 vCPUs (AMD EPYC).", "Our DFT code, r²SCAN single point with band energies (6 atoms, 243 k-points, bands at 4 k-points): 8 s on 4 vCPUs (AMD EPYC).", "Our DFT code, r²SCAN DFPT permittivity and Born charges with their ground state, stopped by an error (6 atoms, 72 k-points): 63 s on 16 vCPUs (AMD EPYC).", "Our DFT code, HSE06 DFPT permittivity and Born charges with their ground state (6 atoms, 72 k-points): 11 min on 16 vCPUs (AMD EPYC).", "Our DFT code, r²SCAN DFPT Γ-point phonons with their ground state (6 atoms, 72 k-points): 5.8 min on 4 vCPUs (AMD EPYC).", "pydefect, finite-size charge corrections, 8 runs: 2 s each on 4 vCPUs (AMD EPYC), summing to 16 s.", "Its runs, timed or not, include those on the perfect crystal, and any on an element, but not those behind its hull of competing phases."]}}